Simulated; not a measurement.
{"material": "ScH₂ on Si(110)", "family": "metallic compounds on silicon and germanium", "design": {"semiconductor": "Si", "face": "(110)", "contact": "ScH2"}, "name": "ScH₂ on Si(110)", "semiconductor": "Si", "semiconductor_face": "(110)", "contact": "ScH2", "contact_structure": "relaxed from COD 9009038", "contact_space_group": "Fm-3m", "spin": "none, so any magnetic order is left out", "terminating_element": null, "segregated_element": null, "method": "Periodic cells of alternating semiconductor and contact, each with two interfaces and its own orientation of the contact, which takes the strain. The learned potential PET-MAD chose each cell's endings and arrangement. Our DFT code then relaxed all but the semiconductor's middle in r²SCAN (PAW, 480 eV). A barrier joins r²SCAN's Fermi level to the bulk's HSE06 band edges through the electrostatic potential in that middle, with spin–orbit coupling in the valence edge. It and the interface energy are means of the cell's two interfaces. The interface energy is against the bulk semiconductor and the strained contact, whose strain energy is the learned potential's, at the chemical potentials given, which are in the middle of any range that is left free, and against the pure element for any added atoms. That with no reservoir has each cell at the potentials that favour it least, of those that the two crystals allow. A relaxation has settled once its forces are under 0.12 eV/Å and the next step promises under 0.03 eV, or once they are under 0.35 eV/Å and two steps have gained under 0.03 eV.", "check_against_measurements": {"summary": "This method failed its comparison with measurements on such contacts. Against published barriers of 12 compound contacts on Si and Ge, half of them sputtered nitrides and most with one reading, it was 0.30 eV off (root mean square). The difference between two contacts was 0.36 eV off, which is worse than the 0.26 eV of predicting none, and had the right sign in only 7 of 18 pairs that differ by 0.2 eV or more. Three of the nitrides, including the worst miss, had an amorphous layer at the interface, which the calculation lacks, but it fails without them too. SiGe and interface energies are unchecked. So these values are this method's, and aren't known to be a real contact's.", "properties": {}}, "notes": ["every interface is clean and at 0 K; the search lets the outer 3 to 4 Å of each crystal mix, which for a reactive metal can take up most or all of the contact, as that may be only 11 Å thick", "the search is short and can miss the lowest arrangement, and the barriers have no image lowering or band bending", "the k-mesh is shifted to leave out the zone's centre, so states at a band's very edge aren't sampled; a negative barrier means that the Fermi level lies in the band, and its size is rough", "VASP supplied the band edges' small steps from the k-mesh to the true extrema, and the spin–orbit shift"], "electron_barrier_eV": 0.45, "hole_barrier_eV": 0.67, "hse06_band_gap_eV": 1.12, "interface_energy_J_per_m2": 0.89, "interface_energy_with_no_reservoir_J_per_m2": 1.55, "values_are": "means over the cells", "cells_without_a_result": 0, "barrier_standard_error_eV": 0.1, "barrier_standard_error_is": "from the 0.14 eV by which such a contact's cells usually scatter", "chemical_potentials_against_the_elements_eV": {"Si": 0.0, "Sc": -1.14, "H": -0.57}, "cells": [{"contact_face": "(110)", "contact_strains_percent": [-1.1, -1.1], "area_angstrom2": 62.8, "formula": "H58Sc33Si78", "electron_barrier_eV": 0.48, "hole_barrier_eV": 0.64, "interface_energy_J_per_m2": 0.99, "k_mesh": [4, 4, 1], "largest_force_eV_per_angstrom": 0.086, "relaxation_settled": true, "thickest_mixed_layer_angstrom": 1.0, "contact_atoms": 91, "contact_atoms_over_3.6_angstrom_from_the_semiconductors": 55, "structure_from_the_learned_potential": {"lattice_angstrom": [[3.846, 5.44, 0.0], [-7.693, 5.44, 0.0], [0.236, 1.788, 38.678]], "species": ["Sc", "Sc", "Sc", "H", "H", "H", "H", "H", "Sc", "H", "H", "H", "H", "H", "H", "Sc", "Sc", "Sc", "Sc", "Si", "Si", "Si", "Si", "Si", "Si", "Si", "Si", "Si", "Si", "Si", "Si", "Si", "Si", "Si", "Si", "Si", "Si", "Si", "Si", "Si", "Si", "Si", "Si", "Si", "Si", "Si", "Si", "Si", "Si", "Si", "Si", "Si", "Si", "Si", "Si", "Si", "Si", "Si", "Si", "Si", "Si", "Si", "Si", "Si", "Si", "Si", "Si", "Si", "Si", "Si", "Si", "Si", "Si", "Si", "Si", "Si", "Si", "Si", "Si", "Si", "Si", "Si", "Si", "Si", "Si", "Si", "Si", "Si", "Si", "Si", "Si", "Si", "Si", "Si", "Si", "Si", "Sc", "Si", "Sc", "H", "Sc", "Sc", "H", "Sc", "H", "H", "H", "H", "H", "Sc", "H", "Sc", "H", "H", "H", "H", "H", "H", "Sc", "H", "Sc", "H", "H", "H", "H", "Sc", "Sc", "Sc", "Sc", "H", "H", "H", "H", "H", "H", "H", "H", "Sc", "Sc", "Sc", "Sc", "H", "H", "H", "H", "H", "H", "H", "H", "Sc", "Sc", "Sc", "Sc", "H", "H", "H", "H", "H", "H", "H", "H", "Sc", "Sc", "Sc", "Sc", "H", "H", "H", "H"], "cartesian_positions_angstrom": [[-5.092, 4.904, -14.4], [0.596, 4.913, -14.38], [-1.191, 2.113, -14.409], [-3.18, 5.547, -14.326], [0.754, 6.953, -14.344], [-1.313, 4.14, -14.329], [-5.051, 6.913, -14.34], [2.563, 5.489, -14.328], [-3.134, 7.62, -14.324], [-1.163, 8.303, -14.301], [0.733, 2.877, -14.313], [-3.137, 9.633, -14.324], [-1.12, 6.183, -13.819], [-6.99, 6.224, -13.706], [-4.74, 8.708, -13.516], [-4.147, 10.342, -12.59], [-0.063, 7.42, -12.533], [-2.284, 4.989, -12.567], [-6.014, 7.53, -12.547], [0.334, 4.409, -11.711], [-4.916, 4.513, -11.728], [-1.178, 2.494, -11.725], [-2.537, 7.998, -11.564], [-4.563, 8.726, -10.59], [0.094, 5.503, -9.662], [-1.956, 6.702, -9.679], [-3.922, 5.333, -9.684], [-1.842, 1.464, -9.665], [-0.023, -0.024, -9.636], [-5.687, 6.879, -9.586], [-1.947, 8.098, -7.739], [0.034, 4.137, -7.707], [-3.827, 9.519, -7.681], [-3.867, 4.017, -7.734], [-1.882, 2.767, -7.714], [1.923, 2.743, -7.637], [-1.935, 6.788, -5.781], [-5.767, 6.794, -5.747], [-1.895, 1.38, -5.787], [-3.858, 5.415, -5.804], [0.014, 0.003, -5.759], [0.019, 5.465, -5.772], [-3.846, 4.08, -3.846], [-3.846, 9.519, -3.846], [0.0, 4.08, -3.846], [-1.923, 8.159, -3.846], [1.923, 2.72, -3.846], [-1.923, 2.72, -3.846], [-1.923, 6.8, -1.923], [-5.77, 6.8, -1.923], [-1.923, 1.36, -1.923], [-3.846, 5.44, -1.923], [0.0, 0.0, -1.923], [0.0, 5.44, -1.923], [-3.846, 4.08, 0.0], [-3.846, 9.519, 0.0], [0.0, 4.08, 0.0], [-1.923, 8.159, 0.0], [1.923, 2.72, 0.0], [-1.923, 2.72, 0.0], [-1.923, 6.8, 1.923], [-5.77, 6.8, 1.923], [-1.923, 1.36, 1.923], [-3.846, 5.44, 1.923], [0.0, 0.0, 1.923], [0.0, 5.44, 1.923], [-3.846, 4.08, 3.846], [-3.846, 9.519, 3.846], [0.0, 4.08, 3.846], [-1.923, 8.159, 3.846], [1.923, 2.72, 3.846], [-1.923, 2.72, 3.846], [-1.928, 6.806, 5.774], [-5.772, 6.79, 5.767], [-1.926, 1.361, 5.776], [-3.844, 5.432, 5.782], [-0.009, -0.005, 5.77], [-0.005, 5.444, 5.768], [-3.868, 9.502, 7.684], [-1.919, 8.159, 7.702], [-0.003, 4.085, 7.691], [1.897, 2.706, 7.688], [-1.92, 2.717, 7.703], [-3.841, 4.086, 7.723], [-1.91, 6.761, 9.591], [3.829, 5.436, 9.599], [-5.786, 6.799, 9.618], [-3.865, 5.443, 9.65], [0.005, 5.385, 9.65], [-1.956, 1.38, 9.653], [-1.828, 8.144, 11.472], [-3.825, 9.439, 11.48], [-2.071, 2.811, 11.548], [-5.706, 8.063, 11.602], [0.062, 4.097, 11.623], [-3.91, 4.312, 11.716], [-0.113, 1.17, 12.411], [-1.905, 6.793, 13.385], [-4.696, 6.549, 13.94], [2.653, 5.506, 13.966], [0.877, 6.676, 14.018], [-1.224, 4.079, 14.006], [-6.688, 5.986, 14.019], [-2.815, 9.332, 14.064], [-0.878, 2.081, 14.105], [-2.954, 3.197, 14.342], [-4.637, 8.518, 14.314], [-4.933, 4.691, 14.46], [0.544, 4.812, 14.514], [1.887, 3.974, 15.687], [-5.811, 7.32, 15.724], [-0.06, 1.228, 15.749], [-3.834, 10.064, 15.797], [-0.071, 3.264, 15.803], [-3.891, 6.019, 15.842], [1.838, 6.063, 15.838], [-1.958, 4.655, 15.859], [-0.026, 7.3, 15.87], [-3.899, 3.924, 15.922], [-1.996, 8.706, 15.901], [-1.97, 6.69, 15.972], [-2.954, 7.365, 17.586], [0.935, 4.619, 17.46], [-4.863, 4.643, 17.559], [-0.984, 1.9, 17.49], [-0.996, 3.943, 17.551], [-4.869, 6.683, 17.533], [0.926, 6.67, 17.566], [-2.94, 9.401, 17.561], [-2.918, 3.266, 17.568], [-6.797, 6.012, 17.485], [-0.993, 5.98, 17.587], [-4.883, 8.728, 17.458], [-1.96, 4.625, 19.24], [-5.811, 7.352, 19.214], [-0.039, 7.348, 19.252], [-3.89, 10.069, 19.225], [-0.043, 1.231, 19.216], [-3.893, 3.955, 19.254], [1.88, 3.952, 19.212], [-1.97, 6.674, 19.264], [1.878, 5.99, 19.226], [-1.978, 8.721, 19.25], [-0.042, 3.272, 19.218], [-3.904, 6.0, 19.235], [-0.996, 1.902, 20.914], [-4.849, 4.628, 20.944], [0.928, 4.623, 20.916], [-2.925, 7.352, 20.942], [-2.932, 9.396, 20.934], [0.921, 6.667, 20.928], [-4.852, 6.673, 20.921], [-1.004, 3.948, 20.922], [-4.86, 8.719, 20.921], [-1.011, 5.992, 20.942], [-6.782, 5.996, 20.92], [-2.935, 3.274, 20.94], [-3.887, 10.074, 22.666], [-0.058, 7.356, 22.623], [-5.821, 7.358, 22.617], [-1.96, 4.621, 22.627], [-1.98, 6.658, 22.625], [1.889, 3.959, 22.584], [-3.882, 3.964, 22.634], [-0.052, 1.221, 22.576], [-3.894, 5.995, 22.629], [-0.024, 3.254, 22.613], [-1.975, 8.722, 22.659], [1.869, 5.992, 22.642]]}, "structure_relaxed_in_r2scan": {"lattice_angstrom": [[3.846, 5.44, 0.0], [-7.693, 5.44, 0.0], [0.263, 1.798, 38.627]], "species": ["Sc", "Sc", "Sc", "H", "H", "H", "H", "H", "Sc", "H", "H", "H", "H", "H", "H", "Sc", "Sc", "Sc", "Sc", "Si", "Si", "Si", "Si", "Si", "Si", "Si", "Si", "Si", "Si", "Si", "Si", "Si", "Si", "Si", "Si", "Si", "Si", "Si", "Si", "Si", "Si", "Si", "Si", "Si", "Si", "Si", "Si", "Si", "Si", "Si", "Si", "Si", "Si", "Si", "Si", "Si", "Si", "Si", "Si", "Si", "Si", "Si", "Si", "Si", "Si", "Si", "Si", "Si", "Si", "Si", "Si", "Si", "Si", "Si", "Si", "Si", "Si", "Si", "Si", "Si", "Si", "Si", "Si", "Si", "Si", "Si", "Si", "Si", "Si", "Si", "Si", "Si", "Si", "Si", "Si", "Si", "Sc", "Si", "Sc", "H", "Sc", "Sc", "H", "Sc", "H", "H", "H", "H", "H", "Sc", "H", "Sc", "H", "H", "H", "H", "H", "H", "Sc", "H", "Sc", "H", "H", "H", "H", "Sc", "Sc", "Sc", "Sc", "H", "H", "H", "H", "H", "H", "H", "H", "Sc", "Sc", "Sc", "Sc", "H", "H", "H", "H", "H", "H", "H", "H", "Sc", "Sc", "Sc", "Sc", "H", "H", "H", "H", "H", "H", "H", "H", "Sc", "Sc", "Sc", "Sc", "H", "H", "H", "H"], "cartesian_positions_angstrom": [[-5.129, 4.895, -14.35], [0.561, 4.898, -14.373], [-1.243, 2.109, -14.402], [-3.225, 5.543, -14.271], [0.726, 6.929, -14.321], [-1.354, 4.14, -14.27], [-5.068, 6.901, -14.276], [2.516, 5.504, -14.293], [-3.158, 7.607, -14.29], [-1.176, 8.291, -14.25], [0.679, 2.857, -14.274], [-3.164, 9.613, -14.235], [-1.222, 6.213, -13.774], [-6.994, 6.176, -13.723], [-4.895, 8.788, -13.542], [-4.256, 10.361, -12.541], [-0.118, 7.45, -12.58], [-2.327, 4.98, -12.565], [-6.058, 7.545, -12.548], [0.281, 4.411, -11.708], [-4.99, 4.511, -11.667], [-1.204, 2.493, -11.708], [-2.52, 7.97, -11.53], [-4.533, 8.658, -10.573], [0.115, 5.495, -9.645], [-1.945, 6.672, -9.645], [-3.937, 5.315, -9.651], [-1.811, 1.456, -9.652], [0.02, -0.008, -9.669], [-5.674, 6.864, -9.536], [-1.943, 8.087, -7.721], [0.053, 4.134, -7.694], [-3.802, 9.544, -7.701], [-3.854, 3.995, -7.716], [-1.86, 2.761, -7.704], [1.952, 2.764, -7.62], [-1.928, 6.779, -5.771], [-5.75, 6.8, -5.744], [-1.887, 1.377, -5.785], [-3.85, 5.407, -5.798], [0.03, 0.006, -5.759], [0.023, 5.464, -5.765], [-3.846, 4.08, -3.846], [-3.846, 9.519, -3.846], [0.0, 4.08, -3.846], [-1.923, 8.159, -3.846], [1.923, 2.72, -3.846], [-1.923, 2.72, -3.846], [-1.923, 6.8, -1.923], [-5.77, 6.8, -1.923], [-1.923, 1.36, -1.923], [-3.846, 5.44, -1.923], [0.0, 0.0, -1.923], [0.0, 5.44, -1.923], [-3.846, 4.08, 0.0], [-3.846, 9.519, 0.0], [0.0, 4.08, 0.0], [-1.923, 8.159, 0.0], [1.923, 2.72, 0.0], [-1.923, 2.72, 0.0], [-1.923, 6.8, 1.923], [-5.77, 6.8, 1.923], [-1.923, 1.36, 1.923], [-3.846, 5.44, 1.923], [0.0, 0.0, 1.923], [0.0, 5.44, 1.923], [-3.846, 4.08, 3.846], [-3.846, 9.519, 3.846], [0.0, 4.08, 3.846], [-1.923, 8.159, 3.846], [1.923, 2.72, 3.846], [-1.923, 2.72, 3.846], [-1.926, 6.809, 5.77], [-5.767, 6.792, 5.762], [-1.925, 1.363, 5.779], [-3.841, 5.434, 5.774], [-0.005, -0.001, 5.766], [-0.006, 5.442, 5.773], [-3.858, 9.506, 7.678], [-1.909, 8.161, 7.7], [0.003, 4.085, 7.697], [1.904, 2.714, 7.677], [-1.915, 2.718, 7.713], [-3.837, 4.085, 7.706], [-1.9, 6.774, 9.6], [3.855, 5.435, 9.598], [-5.759, 6.815, 9.603], [-3.847, 5.448, 9.624], [0.01, 5.393, 9.654], [-1.944, 1.381, 9.669], [-1.801, 8.18, 11.477], [-3.796, 9.46, 11.492], [-2.068, 2.833, 11.574], [-5.688, 8.076, 11.594], [0.082, 4.114, 11.642], [-3.912, 4.371, 11.712], [-0.087, 1.181, 12.434], [-1.873, 6.827, 13.399], [-4.655, 6.508, 13.953], [2.744, 5.46, 13.98], [0.935, 6.672, 14.058], [-1.234, 4.074, 14.031], [-6.669, 6.011, 14.0], [-2.9, 9.354, 14.122], [-0.872, 2.078, 14.1], [-2.949, 3.192, 14.34], [-4.705, 8.506, 14.276], [-4.919, 4.628, 14.386], [0.55, 4.811, 14.499], [1.884, 3.942, 15.704], [-5.804, 7.297, 15.73], [-0.07, 1.225, 15.752], [-3.841, 10.053, 15.831], [-0.093, 3.266, 15.785], [-3.885, 5.991, 15.83], [1.839, 6.053, 15.84], [-1.959, 4.663, 15.844], [-0.022, 7.25, 15.842], [-3.925, 3.888, 15.898], [-2.019, 8.708, 15.901], [-1.991, 6.702, 15.989], [-2.968, 7.364, 17.597], [0.933, 4.614, 17.473], [-4.87, 4.636, 17.562], [-0.984, 1.888, 17.494], [-0.996, 3.93, 17.564], [-4.88, 6.679, 17.524], [0.927, 6.671, 17.572], [-2.944, 9.4, 17.563], [-2.924, 3.262, 17.564], [-6.812, 6.005, 17.49], [-0.994, 5.969, 17.576], [-4.893, 8.733, 17.484], [-1.958, 4.618, 19.233], [-5.811, 7.338, 19.212], [-0.045, 7.342, 19.264], [-3.892, 10.064, 19.24], [-0.048, 1.228, 19.24], [-3.897, 3.95, 19.241], [1.868, 3.945, 19.228], [-1.979, 6.66, 19.268], [1.871, 5.989, 19.233], [-1.99, 8.716, 19.27], [-0.056, 3.271, 19.223], [-3.92, 6.003, 19.224], [-1.0, 1.896, 20.92], [-4.854, 4.619, 20.934], [0.924, 4.621, 20.919], [-2.923, 7.353, 20.943], [-2.946, 9.395, 20.952], [0.921, 6.661, 20.934], [-4.861, 6.669, 20.923], [-1.01, 3.948, 20.915], [-4.867, 8.715, 20.911], [-1.021, 6.002, 20.941], [-6.788, 5.993, 20.922], [-2.95, 3.271, 20.928], [-3.884, 10.07, 22.672], [-0.075, 7.362, 22.598], [-5.818, 7.345, 22.618], [-1.95, 4.619, 22.604], [-1.997, 6.641, 22.615], [1.879, 3.946, 22.566], [-3.87, 3.992, 22.606], [-0.048, 1.227, 22.567], [-3.918, 6.007, 22.622], [-0.03, 3.256, 22.598], [-1.979, 8.728, 22.647], [1.866, 5.985, 22.64]]}}, {"contact_face": "(100)", "contact_strains_percent": [-1.1, -6.8], "area_angstrom2": 62.8, "formula": "H62Sc36Si78", "electron_barrier_eV": 0.42, "hole_barrier_eV": 0.7, "interface_energy_J_per_m2": 0.79, "k_mesh": [4, 4, 1], "largest_force_eV_per_angstrom": 0.083, "relaxation_settled": true, "thickest_mixed_layer_angstrom": 0.0, "contact_atoms": 98, "contact_atoms_over_3.6_angstrom_from_the_semiconductors": 62, "structure_from_the_learned_potential": {"lattice_angstrom": [[3.846, 5.44, 0.0], [-7.693, 5.44, 0.0], [-4.183, 2.23, 39.384]], "species": ["Sc", "Sc", "Sc", "Sc", "Sc", "Sc", "H", "H", "H", "H", "H", "H", "H", "H", "H", "H", "H", "H", "Sc", "Sc", "Sc", "Sc", "H", "Sc", "Sc", "Si", "Si", "Si", "Si", "Si", "Si", "Si", "Si", "Si", "Si", "Si", "Si", "Si", "Si", "Si", "Si", "Si", "Si", "Si", "Si", "Si", "Si", "Si", "Si", "Si", "Si", "Si", "Si", "Si", "Si", "Si", "Si", "Si", "Si", "Si", "Si", "Si", "Si", "Si", "Si", "Si", "Si", "Si", "Si", "Si", "Si", "Si", "Si", "Si", "Si", "Si", "Si", "Si", "Si", "Si", "Si", "Si", "Si", "Si", "Si", "Si", "Si", "Si", "Si", "Si", "Si", "Si", "Si", "Si", "Si", "Si", "Si", "Si", "Si", "Si", "Si", "Si", "Si", "Sc", "Sc", "H", "Sc", "Sc", "Sc", "Sc", "H", "H", "H", "H", "H", "H", "H", "H", "H", "H", "H", "H", "Sc", "Sc", "Sc", "Sc", "Sc", "Sc", "H", "H", "H", "H", "H", "H", "H", "H", "H", "H", "H", "H", "Sc", "Sc", "Sc", "Sc", "Sc", "Sc", "H", "H", "H", "H", "H", "H", "H", "H", "H", "H", "H", "H", "Sc", "Sc", "Sc", "Sc", "Sc", "Sc", "H", "H", "H", "H", "H", "H", "H", "H", "H", "H", "H", "H"], "cartesian_positions_angstrom": [[0.974, 6.136, -16.072], [-4.123, 9.78, -16.055], [-1.62, 7.933, -16.055], [-0.95, 3.416, -16.028], [-3.528, 5.212, -16.004], [-6.064, 7.061, -16.005], [-1.859, 2.029, -14.88], [-0.04, 4.794, -14.879], [-4.542, 3.862, -14.846], [-5.049, 8.406, -14.846], [2.37, 5.335, -14.845], [-0.428, 6.928, -14.843], [-7.046, 5.749, -14.775], [-2.545, 6.518, -14.774], [-2.874, 8.854, -14.746], [-4.796, 6.136, -14.696], [-2.241, 4.268, -14.689], [0.34, 2.558, -14.69], [1.402, 4.035, -13.723], [-3.298, 2.79, -13.725], [-5.777, 4.787, -13.57], [-3.809, 7.481, -13.571], [0.979, 6.132, -13.481], [-0.653, 1.231, -13.475], [-1.246, 5.592, -13.476], [-1.719, 8.06, -11.752], [-4.016, 9.64, -11.756], [-3.762, 4.365, -11.611], [-5.823, 7.897, -11.612], [-1.92, 2.777, -11.451], [0.019, 4.038, -11.454], [-1.864, 6.872, -9.688], [-3.888, 10.823, -9.687], [-3.806, 5.506, -9.586], [1.916, 6.808, -9.581], [-5.793, 6.751, -9.588], [0.023, 5.443, -9.579], [-1.9, 8.192, -7.727], [-3.857, 9.499, -7.728], [1.902, 2.716, -7.691], [-3.812, 4.096, -7.69], [-1.908, 2.717, -7.662], [-0.005, 4.092, -7.66], [-1.916, 6.82, -5.789], [-5.773, 6.792, -5.769], [-1.915, 1.352, -5.754], [-3.837, 5.454, -5.766], [-0.001, -0.014, -5.787], [-0.001, 5.454, -5.751], [-3.846, 4.08, -3.846], [-3.846, 9.519, -3.846], [0.0, 4.08, -3.846], [-1.923, 8.159, -3.846], [1.923, 2.72, -3.846], [-1.923, 2.72, -3.846], [-1.923, 6.8, -1.923], [-5.77, 6.8, -1.923], [-1.923, 1.36, -1.923], [-3.846, 5.44, -1.923], [0.0, 0.0, -1.923], [0.0, 5.44, -1.923], [-3.846, 4.08, 0.0], [-3.846, 9.519, 0.0], [0.0, 4.08, 0.0], [-1.923, 8.159, 0.0], [1.923, 2.72, 0.0], [-1.923, 2.72, 0.0], [-1.923, 6.8, 1.923], [-5.77, 6.8, 1.923], [-1.923, 1.36, 1.923], [-3.846, 5.44, 1.923], [0.0, 0.0, 1.923], [0.0, 5.44, 1.923], [-3.846, 4.08, 3.846], [-3.846, 9.519, 3.846], [0.0, 4.08, 3.846], [-1.923, 8.159, 3.846], [1.923, 2.72, 3.846], [-1.923, 2.72, 3.846], [-1.922, 6.787, 5.752], [-5.769, 6.815, 5.788], [-1.934, 1.347, 5.768], [-3.854, 5.449, 5.754], [0.003, 0.009, 5.77], [-0.007, 5.42, 5.789], [-3.863, 4.082, 7.66], [-1.92, 8.146, 7.662], [-3.825, 9.526, 7.692], [-1.957, 2.706, 7.692], [-0.022, 4.049, 7.728], [1.934, 2.742, 7.73], [-1.948, 6.792, 9.579], [-3.841, 5.426, 9.583], [0.023, 0.052, 9.589], [1.882, 6.735, 9.585], [-0.059, 5.368, 9.69], [-5.726, 6.855, 9.689], [-1.944, 8.197, 11.448], [-3.851, 4.015, 11.452], [-3.781, 9.785, 11.611], [-2.002, 2.437, 11.609], [-5.59, 8.045, 11.749], [-0.19, 4.172, 11.751], [-0.673, 6.652, 13.47], [-5.114, 5.573, 13.474], [-2.888, 6.11, 13.467], [1.894, 4.765, 13.57], [0.014, 2.022, 13.572], [-2.465, 4.016, 13.722], [-3.322, 8.206, 13.722], [-3.527, 2.534, 14.686], [-2.261, 9.682, 14.686], [-0.97, 0.671, 14.696], [0.953, 3.39, 14.746], [-6.413, 6.492, 14.772], [0.624, 5.726, 14.772], [-4.293, 6.905, 14.843], [-1.495, 5.311, 14.844], [-4.562, 9.277, 14.846], [-1.226, 2.943, 14.846], [-1.88, 7.447, 14.876], [-3.905, 4.771, 14.877], [-3.548, 10.624, 16.005], [-2.237, 1.594, 16.005], [-0.969, 8.83, 16.028], [-5.488, 7.906, 16.056], [-0.297, 4.312, 16.056], [-2.892, 6.11, 16.073], [0.649, 5.675, 17.214], [-4.505, 9.27, 17.219], [-1.924, 7.466, 17.231], [-1.28, 2.938, 17.219], [-6.434, 6.534, 17.215], [-3.859, 4.744, 17.232], [-1.596, 5.207, 17.298], [0.953, 3.386, 17.303], [-4.188, 7.006, 17.299], [0.323, 7.924, 17.269], [2.876, 6.105, 17.266], [-2.261, 9.729, 17.27], [-0.01, 2.021, 18.473], [-5.143, 5.646, 18.476], [-2.563, 3.844, 18.474], [1.918, 4.749, 18.472], [-3.216, 8.37, 18.473], [-0.637, 6.568, 18.475], [0.953, 3.38, 19.66], [-4.176, 7.004, 19.662], [-1.602, 5.2, 19.661], [2.876, 6.1, 19.659], [-2.254, 9.724, 19.66], [0.322, 7.92, 19.658], [-1.285, 2.932, 19.725], [-6.424, 6.551, 19.726], [-3.848, 4.747, 19.724], [0.638, 5.651, 19.724], [-4.5, 9.271, 19.723], [-1.927, 7.467, 19.722], [-3.538, 10.632, 20.913], [-0.958, 8.83, 20.91], [1.602, 7.015, 20.914], [-5.464, 7.907, 20.912], [-2.884, 6.106, 20.913], [-0.326, 4.287, 20.914], [-6.426, 6.548, 22.114], [-3.842, 4.742, 22.113], [-1.286, 2.927, 22.117], [-4.507, 9.264, 22.085], [-1.914, 7.465, 22.085], [0.638, 5.647, 22.082], [2.869, 6.093, 22.165], [-2.245, 9.726, 22.152], [0.331, 7.937, 22.169], [0.941, 3.357, 22.17], [-4.178, 7.005, 22.152], [-1.598, 5.201, 22.165]]}, "structure_relaxed_in_r2scan": {"lattice_angstrom": [[3.846, 5.44, 0.0], [-7.693, 5.44, 0.0], [-4.184, 2.239, 39.468]], "species": ["Sc", "Sc", "Sc", "Sc", "Sc", "Sc", "H", "H", "H", "H", "H", "H", "H", "H", "H", "H", "H", "H", "Sc", "Sc", "Sc", "Sc", "H", "Sc", "Sc", "Si", "Si", "Si", "Si", "Si", "Si", "Si", "Si", "Si", "Si", "Si", "Si", "Si", "Si", "Si", "Si", "Si", "Si", "Si", "Si", "Si", "Si", "Si", "Si", "Si", "Si", "Si", "Si", "Si", "Si", "Si", "Si", "Si", "Si", "Si", "Si", "Si", "Si", "Si", "Si", "Si", "Si", "Si", "Si", "Si", "Si", "Si", "Si", "Si", "Si", "Si", "Si", "Si", "Si", "Si", "Si", "Si", "Si", "Si", "Si", "Si", "Si", "Si", "Si", "Si", "Si", "Si", "Si", "Si", "Si", "Si", "Si", "Si", "Si", "Si", "Si", "Si", "Si", "Sc", "Sc", "H", "Sc", "Sc", "Sc", "Sc", "H", "H", "H", "H", "H", "H", "H", "H", "H", "H", "H", "H", "Sc", "Sc", "Sc", "Sc", "Sc", "Sc", "H", "H", "H", "H", "H", "H", "H", "H", "H", "H", "H", "H", "Sc", "Sc", "Sc", "Sc", "Sc", "Sc", "H", "H", "H", "H", "H", "H", "H", "H", "H", "H", "H", "H", "Sc", "Sc", "Sc", "Sc", "Sc", "Sc", "H", "H", "H", "H", "H", "H", "H", "H", "H", "H", "H", "H"], "cartesian_positions_angstrom": [[0.972, 6.129, -16.124], [-4.122, 9.774, -16.086], [-1.623, 7.932, -16.088], [-0.952, 3.409, -16.055], [-3.532, 5.208, -16.053], [-6.06, 7.057, -16.053], [-1.886, 2.048, -14.905], [-0.017, 4.772, -14.907], [-4.545, 3.855, -14.842], [-5.046, 8.408, -14.844], [2.385, 5.336, -14.862], [-0.439, 6.923, -14.864], [-7.033, 5.757, -14.783], [-2.558, 6.506, -14.783], [-2.872, 8.852, -14.734], [-4.796, 6.132, -14.711], [-2.258, 4.238, -14.698], [0.356, 2.581, -14.698], [1.418, 4.062, -13.736], [-3.321, 2.754, -13.732], [-5.787, 4.792, -13.596], [-3.803, 7.473, -13.599], [0.976, 6.127, -13.415], [-0.668, 1.245, -13.551], [-1.233, 5.572, -13.552], [-1.72, 8.0, -11.785], [-4.019, 9.688, -11.783], [-3.788, 4.321, -11.596], [-5.803, 7.929, -11.599], [-1.915, 2.761, -11.47], [0.016, 4.051, -11.47], [-1.871, 6.868, -9.675], [-3.881, 10.823, -9.675], [-3.81, 5.496, -9.58], [1.914, 6.811, -9.581], [-5.789, 6.756, -9.58], [0.026, 5.438, -9.58], [-1.903, 8.183, -7.714], [-3.854, 9.505, -7.714], [1.905, 2.719, -7.682], [-3.815, 4.091, -7.682], [-1.906, 2.713, -7.659], [-0.005, 4.096, -7.658], [-1.918, 6.818, -5.783], [-5.77, 6.795, -5.768], [-1.916, 1.354, -5.752], [-3.838, 5.448, -5.766], [0.001, -0.014, -5.782], [-0.001, 5.45, -5.75], [-3.846, 4.08, -3.846], [-3.846, 9.519, -3.846], [0.0, 4.08, -3.846], [-1.923, 8.159, -3.846], [1.923, 2.72, -3.846], [-1.923, 2.72, -3.846], [-1.923, 6.8, -1.923], [-5.77, 6.8, -1.923], [-1.923, 1.36, -1.923], [-3.846, 5.44, -1.923], [0.0, 0.0, -1.923], [0.0, 5.44, -1.923], [-3.846, 4.08, 0.0], [-3.846, 9.519, 0.0], [0.0, 4.08, 0.0], [-1.923, 8.159, 0.0], [1.923, 2.72, 0.0], [-1.923, 2.72, 0.0], [-1.923, 6.8, 1.923], [-5.77, 6.8, 1.923], [-1.923, 1.36, 1.923], [-3.846, 5.44, 1.923], [0.0, 0.0, 1.923], [0.0, 5.44, 1.923], [-3.846, 4.08, 3.846], [-3.846, 9.519, 3.846], [0.0, 4.08, 3.846], [-1.923, 8.159, 3.846], [1.923, 2.72, 3.846], [-1.923, 2.72, 3.846], [-1.922, 6.79, 5.747], [-5.77, 6.814, 5.779], [-1.93, 1.352, 5.764], [-3.853, 5.449, 5.746], [0.002, 0.007, 5.762], [-0.005, 5.424, 5.778], [-3.862, 4.09, 7.651], [-1.917, 8.148, 7.651], [-3.826, 9.523, 7.673], [-1.953, 2.714, 7.674], [-0.019, 4.059, 7.705], [1.933, 2.74, 7.705], [-1.947, 6.802, 9.568], [-3.835, 5.429, 9.571], [0.022, 0.047, 9.568], [1.888, 6.744, 9.565], [-0.05, 5.374, 9.663], [-5.732, 6.856, 9.659], [-1.936, 8.19, 11.454], [-3.85, 4.036, 11.455], [-3.807, 9.753, 11.584], [-1.977, 2.474, 11.583], [-5.594, 7.996, 11.759], [-0.195, 4.233, 11.764], [-0.685, 6.668, 13.528], [-5.1, 5.554, 13.528], [-2.893, 6.112, 13.398], [1.885, 4.769, 13.577], [0.023, 2.009, 13.575], [-2.444, 4.046, 13.713], [-3.339, 8.175, 13.713], [-3.507, 2.562, 14.673], [-2.276, 9.657, 14.673], [-0.968, 0.669, 14.687], [0.954, 3.388, 14.71], [-6.425, 6.483, 14.761], [0.64, 5.734, 14.76], [-4.306, 6.902, 14.838], [-1.477, 5.317, 14.839], [-4.567, 9.271, 14.82], [-1.219, 2.945, 14.818], [-1.902, 7.467, 14.881], [-3.881, 4.752, 14.88], [-3.551, 10.622, 16.024], [-2.234, 1.592, 16.024], [-0.967, 8.83, 16.025], [-5.49, 7.904, 16.059], [-0.296, 4.308, 16.061], [-2.891, 6.11, 16.091], [0.646, 5.68, 17.213], [-4.507, 9.266, 17.22], [-1.921, 7.471, 17.233], [-1.277, 2.945, 17.217], [-6.431, 6.533, 17.214], [-3.86, 4.745, 17.231], [-1.588, 5.209, 17.309], [0.954, 3.384, 17.322], [-4.195, 7.009, 17.311], [0.322, 7.924, 17.288], [2.876, 6.104, 17.281], [-2.26, 9.73, 17.289], [-0.012, 2.022, 18.485], [-5.146, 5.642, 18.486], [-2.561, 3.845, 18.483], [1.917, 4.749, 18.486], [-3.22, 8.368, 18.49], [-0.635, 6.571, 18.489], [0.952, 3.382, 19.674], [-4.181, 7.005, 19.678], [-1.601, 5.202, 19.679], [2.876, 6.104, 19.677], [-2.253, 9.728, 19.678], [0.322, 7.928, 19.676], [-1.287, 2.934, 19.751], [-6.425, 6.548, 19.751], [-3.85, 4.748, 19.75], [0.638, 5.655, 19.754], [-4.502, 9.274, 19.748], [-1.922, 7.472, 19.75], [-3.542, 10.632, 20.946], [-0.958, 8.836, 20.944], [1.602, 7.016, 20.945], [-5.468, 7.907, 20.941], [-2.884, 6.109, 20.94], [-0.328, 4.289, 20.943], [-6.426, 6.554, 22.143], [-3.844, 4.747, 22.142], [-1.287, 2.933, 22.15], [-4.517, 9.269, 22.122], [-1.908, 7.467, 22.121], [0.635, 5.654, 22.11], [2.866, 6.092, 22.214], [-2.243, 9.733, 22.199], [0.327, 7.944, 22.218], [0.944, 3.358, 22.219], [-4.182, 7.005, 22.198], [-1.596, 5.211, 22.211]]}}], "notes_on_the_results": {"notes": ["the search could add or remove atoms at the chemical potentials given, as if from a reservoir, and the interface energy includes what that gained; had the two crystals been their only source, with pure elements left over, the same cells would give 1.55 J/m², or less if those elements reacted in turn"]}, "run_times": ["structure search with the learned potential PET-MAD, 3 runs (114 to 176 atoms): 683 to 985 s each on 16 vCPUs (AMD EPYC).", "r²SCAN relaxation in our DFT code, 2 runs (169 to 176 atoms): 103 to 106 s each on 16 vCPUs (AMD EPYC).", "r²SCAN single point in our DFT code (169 atoms): 565 s on 16 vCPUs (AMD EPYC).", "r²SCAN single point in our DFT code (176 atoms): 130 s on 16 vCPUs (AMD EPYC)."]}